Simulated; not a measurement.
{"formula": "CaScPd2Al4", "space_group": "Amm2", "property": "plasma frequency and Fermi velocity", "method": {"name": "r²SCAN", "program": "The DFT code and BoltzTraP2 26.3.1", "known_error": "In our tests on 28 metals, its plasma frequencies missed the measured ones by 13% in the median and were mostly too high, most of all in the magnets Fe and FeSn, at 1.7 and 2.6 times the measured."}, "notes": ["BoltzTraP2 interpolated the bands from 1672 irreducible k-points. The sums over the Fermi surface are at 300 K, without spin–orbit coupling. The plasma frequency is Drude's, unscreened. All electrons are taken to have one mean free path λ, which isn't calculated. Correlations that make electrons heavier are left out."], "structure": {"cell": {"a": 7.008, "b": 4.234, "c": 9.879}, "sites": [["Ca", "2a", 0, 0, 0], ["Sc", "2b", 0.5, 0, 0.1377], ["Pd", "2a", 0, 0, 0.2806], ["Pd", "2b", 0.5, 0, 0.8588], ["Al", "4c", 0.2028, 0, 0.7128], ["Al", "4c", 0.3087, 0, 0.4218]], "relaxed_in": "r²SCAN", "starting_structure": "a calculated one from the Open Quantum Materials Database"}, "values": {"plasma_frequency_eV": 4.25, "rms_fermi_velocity_1e5_m_per_s": 5.03, "resistivity_times_mean_free_path_1e-16_ohm_m2": 14.6, "lowest_plasma_frequency_eV": 3.89, "highest_plasma_frequency_eV": 4.73, "resistivity_times_mean_free_path_along_best_axis_1e-16_ohm_m2": 12.6, "resistivity_times_mean_free_path_along_worst_axis_1e-16_ohm_m2": 16.7}, "ground_state": {"method": "r²SCAN", "program": "dft", "energy_above_hull_meV_per_atom": 31, "magnetic_order": "none"}, "notes_on_the_results": {"notes": ["The plasma frequency is 4.73 eV along b, 4.08 along c and 3.89 along a, with a root mean square of 4.25. On their own k-mesh, these sums have 0.50 states per eV and atom at the Fermi level.", "The resistivity times λ is 12.6 × 10⁻¹⁶ Ω m² along b, 15.3 along c and 16.7 along a, with a harmonic mean of 14.6."]}, "run_times": {"this_property": ["r²SCAN single point with band energies (8 atoms, 288 k-points, bands at 102 k-points): 39 s on 4 vCPUs (AMD EPYC).", "r²SCAN single point with band energies, 6 runs (8 atoms, 288 k-points): from 12 s (bands at 261 k-points) to 28 s (bands at 1,672 k-points) on 16 vCPUs (AMD EPYC), summing to 95 s.", "BoltzTraP2, band interpolation and Boltzmann transport, 4 runs (8 atoms, 5 bands): from 4 s (102 irreducible k-points) to 17 s (1,672 irreducible k-points) on 4 vCPUs (AMD EPYC), summing to 35 s.", "Together these used 30 vCPU-minutes."]}}